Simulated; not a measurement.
{"series": "As on Hf's site in monoclinic HfO2, at each charge, as a scatterer of heat", "what_changes": "the charge", "about": "These values are gathered from the members' own records, and the series may have further members that aren't given here. A pair of members is compared in the methods that have both. The methods disagree on it if two put it in opposite orders, each by more than any stated margin, and it's otherwise too close to tell if one is within that margin. Signs are counted likewise. A percentage is null where the mean size is within the margin. Agreement between methods doesn't show that they're right.", "quantities": [{"quantity": "the thermal resistivity that 1e20 defects per cm³ add at 300 K, in m K/kW", "methods_and_checks": ["Each value is from VASP's force constants in that method, our T-matrix for one defect, and phono3py's Boltzmann equation, with our own sum over the three lowest branches. HSE06 and PBEsol take part of their force constants from r²SCAN, so the three aren't independent. Scattering by free carriers is left out, and for dopants that give them the measured added resistivity is typically four times r²SCAN's. For other impurities r²SCAN's is typically off by a factor of 1.6, either way. Both missed our pass mark of 1.5. Defects nearly always lower the conductivity, so the tally of signs says little here."], "members": [{"member": "a charge of +1", "r²SCAN": 13.5, "HSE06": 13.9, "PBEsol": 13.0}, {"member": "a charge of −1", "r²SCAN": 8.83, "HSE06": 8.89, "PBEsol": 7.4}], "agreement": {"all methods": {"on_each_member's_sign": {"agree": 2, "disagree": 0}, "on_each_pair's_order": {"agree": 1, "disagree": 0}}, "HSE06 against r²SCAN": {"on_each_member's_sign": {"agree": 2, "disagree": 0}, "on_each_pair's_order": {"agree": 1, "disagree": 0}, "mean_difference": 0.23, "mean_absolute_difference_as_percent_of_the_mean_size": 2.1, "mean_absolute_difference_in_changes_between_members_as_percent_of_their_mean_size": 7.3}, "PBEsol against r²SCAN": {"on_each_member's_sign": {"agree": 2, "disagree": 0}, "on_each_pair's_order": {"agree": 1, "disagree": 0}, "mean_difference": -0.965, "mean_absolute_difference_as_percent_of_the_mean_size": 8.6, "mean_absolute_difference_in_changes_between_members_as_percent_of_their_mean_size": 19.9}}}, {"quantity": "the fall in the conductivity, as a mean over directions, at 300 K with 1e20 defects per cm³, in per cent", "methods_and_checks": ["Each value is from VASP's force constants in that method, our T-matrix for one defect, and phono3py's Boltzmann equation, with our own sum over the three lowest branches. HSE06 and PBEsol take part of their force constants from r²SCAN, so the three aren't independent. Scattering by free carriers is left out, and for dopants that give them the measured added resistivity is typically four times r²SCAN's. For other impurities r²SCAN's is typically off by a factor of 1.6, either way. Both missed our pass mark of 1.5. Defects nearly always lower the conductivity, so the tally of signs says little here."], "members": [{"member": "a charge of +1", "r²SCAN": 15.0, "HSE06": 15.4, "PBEsol": 14.7}, {"member": "a charge of −1", "r²SCAN": 10.4, "HSE06": 10.4, "PBEsol": 8.9}], "agreement": {"margin": 1.0, "all methods": {"on_each_member's_sign": {"agree": 2, "disagree": 0}, "on_each_pair's_order": {"agree": 1, "disagree": 0}}, "HSE06 against r²SCAN": {"on_each_member's_sign": {"agree": 2, "disagree": 0}, "on_each_pair's_order": {"agree": 1, "disagree": 0}, "mean_difference": 0.2, "mean_absolute_difference_as_percent_of_the_mean_size": 1.6, "mean_absolute_difference_in_changes_between_members_as_percent_of_their_mean_size": 8.7}, "PBEsol against r²SCAN": {"on_each_member's_sign": {"agree": 2, "disagree": 0}, "on_each_pair's_order": {"agree": 1, "disagree": 0}, "mean_difference": -0.9, "mean_absolute_difference_as_percent_of_the_mean_size": 7.1, "mean_absolute_difference_in_changes_between_members_as_percent_of_their_mean_size": 26.1}}}, {"quantity": "the guest's mean stiffness against being moved alone, as a change in per cent from that of the atom that it replaces", "methods_and_checks": ["Each value is from VASP's force constants in that method, our T-matrix for one defect, and phono3py's Boltzmann equation, with our own sum over the three lowest branches. HSE06 and PBEsol take part of their force constants from r²SCAN, so the three aren't independent. Scattering by free carriers is left out, and for dopants that give them the measured added resistivity is typically four times r²SCAN's. For other impurities r²SCAN's is typically off by a factor of 1.6, either way. Both missed our pass mark of 1.5."], "members": [{"member": "a charge of +1", "r²SCAN": 16.0, "HSE06": 22.0, "PBEsol": 10.0}, {"member": "a charge of −1", "r²SCAN": -15.0, "HSE06": -11.0, "PBEsol": -26.0}], "agreement": {"margin": 2.0, "all methods": {"on_each_member's_sign": {"agree": 2, "disagree": 0}, "on_each_pair's_order": {"agree": 1, "disagree": 0}}, "HSE06 against r²SCAN": {"on_each_member's_sign": {"agree": 2, "disagree": 0}, "on_each_pair's_order": {"agree": 1, "disagree": 0}, "mean_difference": 5.0, "mean_absolute_difference_as_percent_of_the_mean_size": 32.3, "mean_absolute_difference_in_changes_between_members_as_percent_of_their_mean_size": 6.5}, "PBEsol against r²SCAN": {"on_each_member's_sign": {"agree": 2, "disagree": 0}, "on_each_pair's_order": {"agree": 1, "disagree": 0}, "mean_difference": -8.5, "mean_absolute_difference_as_percent_of_the_mean_size": 54.8, "mean_absolute_difference_in_changes_between_members_as_percent_of_their_mean_size": 16.1}}}]}